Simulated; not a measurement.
{"formula": "Sr2RhPtZn", "space_group": "Imm2", "property": "relaxed structure and formation energy", "method": {"name": "r²SCAN", "program": "our DFT code", "known_error": "On alloys and other crystals with few anions or none in our tests, it missed measured formation enthalpies by 0.05 eV per atom and volumes by 1.5% on average. Its competing phases and elements may have used one too. Put on one zero, their energies agreed within 0.13 meV per atom in nine of ten, but about one magnetic run in fifty ended in another state."}, "notes": ["A learned potential took the relaxation's first steps, and DFT finished it. No distortion of lower symmetry was looked for, except any that an order of spins or orbitals brings, so the crystal may be unstable against one.", "The values with spin–orbit coupling rest on a further run, with no atom moved. All the others leave it out. In our tests on six compounds, our DFT code and VASP differed by 0.01 eV per atom on average in the coupling's effect on the formation energy.", "The hull is built from a list of measured and predicted phases of these elements, in the same method. Most of those were relaxed by a learned potential and then loosely by DFT, which in a few left the potential's cell as it was.", "In our tests the cohesive energies of 22 transition metals missed by 0.4 eV per atom on average, and a compound carries its elements' errors in proportion.", "The states at the Fermi level are averaged over about 0.1 eV.", "Our list of phases has no other structure of this formula, so none was compared."], "structure": {"cell": {"a": 4.273, "b": 9.265, "c": 5.792}, "sites": [["Sr", "4d", 0, 0.3028, 0], ["Rh", "2a", 0, 0, 0.2528], ["Pt", "2a", 0, 0, 0.7435], ["Zn", "2b", 0, 0.5, 0.5085]], "relaxed_in": "r²SCAN", "before_relaxation": {"source": "a calculated one from the Open Quantum Materials Database", "space_group": "Imm2", "cell": {"a": 4.325, "b": 9.285, "c": 5.839}, "sites": [["Sr", "4d", 0, 0.3022, 0], ["Rh", "2a", 0, 0, 0.2553], ["Pt", "2a", 0, 0, 0.7416], ["Zn", "2b", 0, 0.5, 0.5087]]}}, "values": {"formation_energy_eV_per_atom": -0.625, "energy_above_hull_meV_per_atom": 0, "cohesive_energy_eV_per_atom": 3.86, "band_gap_eV": 0.0, "states_at_fermi_level_per_eV_per_atom": 0.35, "unenhanced_sommerfeld_coefficient_mJ_per_K2_per_mol_of_atoms": 0.83, "density_g_per_cm3": 7.8, "volume_Å3_per_atom": 22.93, "magnetic_order": "none", "formation_energy_with_spin_orbit_eV_per_atom": -0.607, "band_gap_with_spin_orbit_eV": 0.0, "states_at_fermi_level_with_spin_orbit_per_eV_per_atom": 0.36, "dimensions_of_bonding": 3, "is_polar": true, "nearest_neighbours_Å": {"Rh–Zn": 2.56, "Pt–Zn": 2.63, "Sr–Pt": 3.15}, "neighbours": {"Sr": "3 Pt (2 at 3.15 and 1 at 3.17 Å), 3 Rh (2 at 3.15 and 1 at 3.16 Å), 4 Zn (1 at 3.38, 1 at 3.47 and 2 at 3.53 Å) and 5 Sr (1 at 3.66 and 4 at 3.73 Å)", "Rh": "2 Zn at 2.56 Å (113° apart), 2 Pt at 2.84 and 2.95 Å and 6 Sr (4 at 3.15 and 2 at 3.16 Å)", "Pt": "2 Zn at 2.63 Å, 2 Rh at 2.84 and 2.95 Å and 6 Sr (4 at 3.15 and 2 at 3.17 Å)", "Zn": "2 Rh at 2.56 Å, 2 Pt at 2.63 Å and 8 Sr (2 at 3.38, 2 at 3.47 and 4 at 3.53 Å) [icosahedron]"}, "lowest_mixture_of_other_formulas": [{"formula": "Sr3Pt2", "space_group": "R-3", "share_of_atoms": 0.5, "formation_energy_eV_per_atom": -0.808, "structure_is_from": "the Materials Project"}, {"formula": "Sr2Rh5Zn5", "space_group": "Pmmm", "share_of_atoms": 0.4, "formation_energy_eV_per_atom": -0.435, "structure_is_by_analogy": true}, {"formula": "SrRhZn", "space_group": "P4/nmm", "share_of_atoms": 0.1, "formation_energy_eV_per_atom": -0.412, "structure_is_by_analogy": true}], "energy_above_that_mixture_meV_per_atom": -6}, "notes_on_the_results": {"notes": ["The formation energy is relative to fcc Sr (ferromagnetic in r²SCAN, unlike the real metal; the moments lower it by about 8 meV per atom), fcc Rh, fcc Pt and hcp Zn.", "The relaxed crystal is itself among the listed phases, one from OQMD.", "No lower state came from starting with parallel or opposed spins."]}, "run_times": {"relaxation_and_ground_state": ["The learned potential PET-MAD, first guess at the structure, which DFT may not use (5 atoms): 10 s on 4 vCPUs (Intel Xeon).", "Our DFT code, r²SCAN single point, 7 runs: from 7 s (5 atoms, 256 k-points, light settings) to 29 s (10 atoms, 128 k-points, spin-polarised, light settings) on 4 vCPUs (AMD EPYC), summing to 1.7 min.", "Our DFT code, r²SCAN single point, 3 runs (10 atoms, 128 k-points, spin-polarised, light settings): 14 to 16 s each on 16 vCPUs (AMD EPYC), summing to 46 s.", "Our DFT code, r²SCAN relaxation (5 atoms, 320 k-points, 5 steps): 20 s on 4 vCPUs (AMD EPYC).", "Our DFT code, r²SCAN single point with band energies (5 atoms, 480 k-points, bands at 322 k-points): 34 s on 4 vCPUs (AMD EPYC).", "Our DFT code, r²SCAN single point with density of states (5 atoms, 245 k-points, 1,960-point k-mesh for the density of states): 21 s on 4 vCPUs (AMD EPYC).", "Our DFT code, r²SCAN+SOC single point with density of states (5 atoms, 245 k-points, 1,960-point k-mesh for the density of states): 33 s on 16 vCPUs (AMD EPYC).", "Together these used 33 vCPU-minutes."]}}